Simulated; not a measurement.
{"formula": "Zr2ON2", "space_group": "P1", "property": "point defect", "of": {"defect": "S on N's site", "site": ["N", "1a", 0.4851, 0.7976, 0.5154]}, "method": {"name": "r²SCAN supercell at one k-point, searched from several starting structures in PBEsol, corrected for its size, and set against HSE06's band edges", "program": "VASP 6.6.1, with our DFT code for the band edges and the permittivity, and pydefect 0.10.1 for the correction"}, "notes": ["N₂ and O₂ are taken as no richer than at 1000 K and 1 bar, and all else is at 0 K.", "The remaining notes are on the crystal's structure and ground state.", "The gap in r²SCAN is typically 20 to 30% too narrow, by our tests."], "caution": "Some of these results are doubtful; see the notes after them.", "values": {"host_band_gap_eV": 2.65, "stable_charges": [1, 0], "transition_levels": [{"charges": "+1/0", "above_valence_band_eV": 2.64, "below_conduction_band_eV": 0.01, "kind": "shallow donor"}], "formation_energy_with_fermi_level_at_valence_band_top_eV": {"+1": 0.23, "0": 2.87}, "formation_energy_with_fermi_level_in_mid_gap_eV": 1.56, "growth_for_these_energies": {"favours_the_defect": "most", "chemical_potentials_from_elements_at_0_K_eV": {"S": -2.1, "N": -1.08}, "in_equilibrium_with": ["solid ZrN from our own calculations", "solid ZrO₂ from the Materials Project", "solid Zr₂N₂S from the Materials Project"]}}, "structure": {"cell": {"a": 8.784, "b": 8.788, "c": 8.79, "alpha": 109.63, "beta": 109.41, "gamma": 109.35}, "sites": [["Zr", "1a", 0, 0, 0], ["Zr", "1a", 0.0012, 0.4944, 0.5106], ["Zr", "1a", 0.0302, 0.2719, 0.8198], ["Zr", "1a", 0.21, 0.2385, 0.5383], ["Zr", "1a", 0.2387, 0.0142, 0.7858], ["Zr", "1a", 0.2442, 0.5279, 0.2992], ["Zr", "1a", 0.2882, 0.8159, 0.0389], ["Zr", "1a", 0.4627, 0.7696, 0.749], ["Zr", "1a", 0.4892, 0.0564, 0.5672], ["Zr", "1a", 0.5119, 0.5708, 0.0764], ["Zr", "1a", 0.529, 0.2729, 0.3287], ["Zr", "1a", 0.7157, 0.7443, 0.5426], ["Zr", "1a", 0.7391, 0.5291, 0.7797], ["Zr", "1a", 0.7413, 0.0186, 0.2923], ["Zr", "1a", 0.7876, 0.3154, 0.0439], ["Zr", "1a", 0.9616, 0.7697, 0.2564], ["O", "1a", 0.0242, 0.7512, 0.0315], ["O", "1a", 0.2342, 0.5567, 0.0456], ["O", "1a", 0.2908, 0.3005, 0.824], ["O", "1a", 0.4725, 0.4809, 0.2714], ["O", "1a", 0.5227, 0.0641, 0.8366], ["O", "1a", 0.7342, 0.2477, 0.2363], ["O", "1a", 0.7813, 0.2852, 0.7797], ["O", "1a", 0.9894, 0.0372, 0.2551], ["N", "1a", 0.0071, 0.2542, 0.0601], ["N", "1a", 0.0186, 0.5684, 0.2999], ["N", "1a", 0.2052, 0.7559, 0.7557], ["N", "1a", 0.2159, 0.9833, 0.5178], ["N", "1a", 0.2618, 0.49, 0.5256], ["N", "1a", 0.2816, 0.0721, 0.0606], ["N", "1a", 0.4769, 0.3012, 0.5524], ["N", "1a", 0.4851, 0.7976, 0.5154], ["N", "1a", 0.5129, 0.0191, 0.324], ["N", "1a", 0.5205, 0.7866, 0.0185], ["N", "1a", 0.7003, 0.5104, 0.012], ["N", "1a", 0.72, 0.7672, 0.8053], ["N", "1a", 0.7611, 0.7989, 0.3323], ["N", "1a", 0.7878, 0.5335, 0.556], ["N", "1a", 0.974, 0.2637, 0.5613], ["N", "1a", 0.9777, 0.9957, 0.742]], "relaxed_in": "r²SCAN", "starting_structure": "a calculated one from the Materials Project"}, "ground_state": {"method": "r²SCAN", "program": "our DFT code", "energy_above_hull_meV_per_atom": 0, "magnetic_order": "none"}, "notes_on_the_results": {"notes": ["Charges from +1 to −1 were calculated, in a supercell of 80 atoms whose images lie 10.1 Å apart. There, at one mean-value k-point, away from Γ, VASP relaxed twelve defect structures with PBEsol, and then, with r²SCAN, the best at each charge that the defect held. A relaxation stops, often at its first step in the second functional, once it is predicted to gain under 4 meV more in the first or 8 meV in the second, and that gain is counted. One that runs out of steps may have up to 50 meV left. The size correction (after Kumagai and Oba) uses a static permittivity of 26 to 30 by axis. Of three sites it is on the one that is lowest at a charge of +1, by 0.31 and 0.59 eV in PBEsol. Its other charges were started only there, and on another site its levels may differ. Of the 16 sites that N has, only three were calculated.", "Aligned by the mean electrostatic potential, HSE06's valence-band top lies 0.48 eV below r²SCAN's, and its conduction-band bottom 0.22 eV above r²SCAN's, whose gap is 1.96 eV with the supercell's settings. Unless it is said below, a deep level stays put while those edges move, so its depth changes by that edge's shift.", "The level (+1/0) is shallow: no deeper state of its electron was found by a search that began in PBEsol, and a hydrogen-like model with a calculated band mass of 0.67 free-electron masses binds it by roughly 0.011 eV.", "At a charge of +1, it has 4 Zr at 2.39 to 2.58 Å, 1 N at 2.77 Å and 1 O at 2.86 Å, where N had 4 Zr at 2.15 to 2.21 Å and 1 O at 2.83 Å, and lies 0.3 Å off the site.", "At a charge of −1 the extra electrons spread widely from each of the search's usual starting structures that settled in PBEsol, whose conduction band lies too low. So four distorted starting structures were relaxed again at a k-point where that band lies 0.56 eV higher. None gave a settled structure with those electrons localised in the gap. A DX centre isn't ruled out.", "Only the nearest neighbours are listed, so longer bonds may be left out. HSE06 often makes so wide a gap too narrow, by a few tenths of an eV or, in the widest, by over 2 eV, so levels may lie further from one edge or both than is given, and one just inside the true gap may be missed. The edges' error also passes into the formation energies of charged states, and of those with a shallow or localised carrier.", "Another form of this crystal is 2 meV per atom lower, so this one may be unstable to a distortion that this supercell can't hold."], "on_the_method": {"known_error": "Twenty donors' levels were 0.15 eV from measured ones on average, but the seven deeper than 0.1 eV were 0.4 off and the worst 1.4; formation energies were 0.5 eV off for Schottky and Frenkel pairs, nearly all in halides, and a like calculation of neutral oxygen vacancies was 0.8 eV off."}}, "run_times": {"this_property": ["Our DFT code, r²SCAN single point (40 atoms, 3×3×3 k-mesh): 23 s on 16 vCPUs (Intel Xeon).", "Our DFT code, HSE06 single point with band energies (40 atoms, 3×3×3 k-mesh, bands at 2 k-points): 7.7 min on 32 vCPUs (Intel Xeon).", "Our DFT code, r²SCAN single point with band energies (40 atoms, 48 k-points, bands at 4 k-points): 19 s on 16 vCPUs (Intel Xeon).", "Our DFT code, r²SCAN DFPT Γ-point phonons, permittivity and Born charges with their ground state (40 atoms, 3×3×3 k-mesh, further k-points of its own for the field's response): 8.4 min on 16 vCPUs (Intel Xeon).", "pydefect, finite-size charge corrections, 14 runs: 2 to 4 s each on 4 vCPUs, summing to 33 s.", "Its runs, timed or not, include those on the perfect crystal, and any on an element, but not those behind its hull of competing phases."]}}